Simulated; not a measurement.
{"series": "CoH(PF3)4* → CoH(PF3)3* + PF3*, on the clean faces of conductors", "what_changes": "the face", "about": "These values are gathered from the members' own records, and the series may have further members that aren't given here. A pair of members is compared in the methods that have both. The methods disagree on it if two put it in opposite orders, each by more than any stated margin, and it's otherwise too close to tell if one is within that margin. Signs are counted likewise. A percentage is null where the mean size is within the margin. Agreement between methods doesn't show that they're right.", "quantities": [{"quantity": "the reaction's energy, in eV", "methods_and_checks": ["Plane-wave PAW DFT. rev-vdW-DF2 made the structures and vibrations, from starts that learned potentials proposed, and r²SCAN+rVV10, optB88-vdW and RPBE are single points on those structures. optB88-vdW is close kin to rev-vdW-DF2, so their agreement shows little, and RPBE has no dispersion, so it binds large fragments too weakly. A star marks what is adsorbed. Each fragment is alone in its cell on a clean face, where a film that grows is crowded and rough. Energies are electronic, with no zero-point energy unless they say so. Against 9 binding energies of H, O and small molecules on Ru, Rh and Ir, derived from measurements, the mean absolute error was 0.33 eV (29% of the mean size) in rev-vdW-DF2, 0.49 (43%) in r²SCAN+rVV10, 0.33 (29%) in optB88-vdW and 0.29 (25%) in RPBE. In rev-vdW-DF2, all of them were too strong. RPBE's error is mostly that of NH₃ and two alkanes, which it binds too weakly or not at all. In rev-vdW-DF2, 7 differences between them of over 0.2 eV (0.61 on average) were 25% off, and 100% had the right sign. So rev-vdW-DF2 missed our pass mark (0.2 eV and 25%, with differences under 50% off and 85% right in sign). Trends between faces are barely tested. No measured case had a halogen, a precursor or a large ligand, or was on Mo or a compound. In all 26 whole reactions that were checked against tabulated enthalpies (of metal halides, carbonyls and RuO₄), all four methods put the way from the gaseous precursor to the film too far uphill, by a mean 1.6 to 1.9 eV a molecule (47% to 57% of the mean size). Their spread doesn't show this error, and how it's shared among the steps is unknown."], "members": [{"member": "Co(0001)", "note": "CoH(PF3)4* is taken as it lands from the gas, with no full bond from its Co to the slab. A form with one may be much lower, and may be the one in which it lands on another face.", "rev-vdW-DF2": -2.22, "r²SCAN+rVV10": -2.35, "optB88-vdW": -2.09, "RPBE": -1.17}, {"member": "CoSi(100)", "note": "CoH(PF3)4* is taken as it lands from the gas, with no full bond from its Co to the slab. A form with one may be much lower, and may be the one in which it lands on another face. CoH(PF3)3* has a moment, but r²SCAN+rVV10 would make the whole slab a magnet. So that method ran without spin, and its energy includes rev-vdW-DF2's change with spin, of -0.00 eV.", "rev-vdW-DF2": -2.57, "r²SCAN+rVV10": -2.86, "optB88-vdW": -2.43, "RPBE": -2.07}, {"member": "CoSi₂(110)", "note": "CoH(PF3)4* is taken as it lands from the gas, with no full bond from its Co to the slab. A form with one may be much lower, and may be the one in which it lands on another face.", "rev-vdW-DF2": -2.35, "r²SCAN+rVV10": -2.77, "optB88-vdW": -2.2}, {"member": "CoSi₂(111)", "note": "CoH(PF3)4* is taken as it lands from the gas, with no full bond from its Co to the slab. A form with one may be much lower, and may be the one in which it lands on another face.", "rev-vdW-DF2": -1.4, "r²SCAN+rVV10": -1.72, "optB88-vdW": -1.24, "RPBE": -0.6}]}, {"quantity": "the barrier, as the rise from the reactants to the highest of them, the top and the products, in eV"}]}